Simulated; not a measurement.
{"formula": "Ti6Co5Pt", "space_group": "Immm", "property": "Bader charges", "method": {"name": "r²SCAN, with Bader's analysis of the density", "program": "our DFT code", "known_error": "In our tests on over 100 crystals, our DFT code's and VASP's mean charges of an element differed by 0.01 e in the median, and by about 0.3 e at most, in perchlorates, where our DFT code's match a calculation with all the electrons."}, "notes": ["Sites are numbered by element in the order of the structure's list, and are given only where an element's atoms differ by 0.05 e or more.", "A Bader charge is not an oxidation state: in a salt it's usually smaller, and in an alloy it also counts how the atoms share the space.", "Our own script averages the atoms' charges, and gives any maximum of the density on a bond between two like atoms of a non-metal or metalloid to those atoms.", "Electrons between the atoms, as in an electride, count as an atom's unless the density has a maximum there.", "The values leave out spin–orbit coupling.", "The remaining notes are on the crystal's structure and ground state.", "r²SCAN puts the magnetic metals Cr, Fe and Co too low in energy beside many of their compounds, so one that has been made can seem unstable, most of all where that element is among its competing phases.", "r²SCAN can give a metal moments that are too large, or that the real one lacks, and can choose the wrong order."], "structure": {"cell": {"a": 4.27, "b": 6.058, "c": 12.805}, "sites": [["Ti", "4g", 0, 0.2387, 0], ["Ti", "8l", 0, 0.2556, 0.3288], ["Co", "2b", 0, 0.5, 0.5], ["Co", "4i", 0, 0, 0.1656], ["Co", "4j", 0.5, 0, 0.335], ["Pt", "2c", 0.5, 0.5, 0]], "relaxed_in": "r²SCAN", "starting_structure": "a calculated one from the Alexandria database"}, "values": {"mean_charges_e": {"Ti": 1.35, "Co": -1.19, "Pt": -2.16}, "charges_of_unlike_sites_e": {"Co1": -1.1, "Co2": -1.34, "Co3": -1.09}, "mean_basin_volumes_Å3": {"Ti": 9.9, "Co": 16.6, "Pt": 23.4}}, "ground_state": {"method": "r²SCAN", "program": "our DFT code", "energy_above_hull_meV_per_atom": 13, "magnetic_order": "ferromagnetic"}, "run_times": {"this_property": ["Our DFT code, r²SCAN single point with Bader charges (12 atoms, 576 k-points, spin-polarised): 83 s on 16 vCPUs (Intel Xeon)."]}}